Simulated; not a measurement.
{"formula": "ZrTiSn", "space_group": "Pnma", "property": "a calculation that gave no result", "of": {"calculation": "magnetocrystalline anisotropy", "settings": {"functional": "r2SCAN", "self-consistent": false}}, "method": {"name": "magnetocrystalline anisotropy, for the crystal as relaxed in r²SCAN", "program": "dft"}, "notes": ["The remaining notes are on the crystal's structure and ground state.", "r²SCAN can give a metal moments that are too large, or that the real one lacks, and can choose the wrong order."], "caution": "The crystal's structure or ground state is in some doubt; see the notes after the results.", "structure": {"cell": {"a": 7.36, "b": 3.879, "c": 8.865}, "sites": [["Zr", "4c", 0.0536, 0.25, 0.1607], ["Ti", "4c", 0.1218, 0.25, 0.5579], ["Sn", "4c", 0.2475, 0.25, 0.8573]], "relaxed_in": "r²SCAN", "starting_structure": "a calculated one from the Alexandria database"}, "ground_state": {"method": "r²SCAN", "program": "dft", "energy_above_hull_meV_per_atom": 20, "magnetic_order": "ferromagnetic"}, "notes_on_the_results": {"notes": ["The anisotropy is not settled, since the spins' response to spin–orbit coupling could not be solved.", "The remaining notes are on the crystal's structure and ground state.", "Another structure of this formula, one from Alexandria in space group P4/nmm, lies 20 meV per atom below the crystal."]}, "run_times": {"this_calculation": ["r²SCAN single point with force-theorem magnetic anisotropy, stopped by an error (12 atoms, 250 k-points, spin-polarised): 37 s on 16 vCPUs (AMD EPYC)."]}}